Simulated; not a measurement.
{"formula": "Ta4NbMo3", "space_group": "Pmmm", "property": "orbital make-up of the electronic states", "method": {"name": "r²SCAN, with Löwdin's projections of the states", "program": "our DFT code", "known_error": "In our tests on 61 crystals, our DFT code and VASP agreed within 0.05 eV on a centre and 1 point on a share nine times in ten, but another choice of orbitals often changes a share by 10 to 60% of itself, and typically moves a centre by 0.1 eV, or by 0.3 for an early metal's d and 0.7 for a metal's p."}, "notes": ["Our DFT code projects the states on free atoms' orbitals, made orthogonal by Löwdin's method, and our own script averages over energy, so counts and shares are approximate.", "A shell's centre is the mean energy of the middle 80% of its filled states, over all its element's atoms, and its marks are the means around their 10% and 90% points. Its count includes its share of the bonds, so a formally empty shell has one too.", "Energies are from the Fermi level, and states are counted down to −17 eV. A shell may have gaps between its marks, so its centre is a mean and needn't be a level. Weight in a distant band can pull a mark far out, and the centre too.", "Densities of states are of both spins, and are converged to about 5%, except beside narrow peaks and in dips. Those at the Fermi level are averaged over about 0.1 eV, so beside a steep edge they take in its tail.", "The rest of the states lies in shells that aren't named, such as most elements' outer s, or in no orbital, as between the atoms. Most metals' empty p shells aren't projected on, so their neighbours' counts and shares take in part of that weight.", "These states are calculated without spin–orbit coupling, which would split Ta 5d."], "structure": {"cell": {"a": 3.237, "b": 4.571, "c": 9.17}, "sites": [["Ta", "1a", 0, 0, 0], ["Ta", "1c", 0, 0, 0.5], ["Ta", "2r", 0, 0.5, 0.2578], ["Nb", "1f", 0.5, 0.5, 0], ["Mo", "1h", 0.5, 0.5, 0.5], ["Mo", "2s", 0.5, 0, 0.2496]], "relaxed_in": "r²SCAN", "starting_structure": "a calculated one from the Alexandria database"}, "values": {"filled_shells": {"Ta 5d": {"electrons_per_atom": 3.9, "centre_eV": -1.95, "lower_mark_eV": -3.8, "upper_mark_eV": -0.4}, "Nb 4d": {"electrons_per_atom": 4.3, "centre_eV": -1.8, "lower_mark_eV": -3.8, "upper_mark_eV": -0.3}, "Mo 4d": {"electrons_per_atom": 5.3, "centre_eV": -1.95, "lower_mark_eV": -3.9, "upper_mark_eV": -0.5}}, "states_at_the_fermi_level_per_eV_per_atom": 0.92, "mean_states_per_eV_per_atom_in_ranges_from_the_fermi_level": {"−1.5 to 0 eV": 1.31, "−0.3 to 0 eV": 1.05, "0 to 0.3 eV": 0.71, "0 to 1.5 eV": 0.47}, "shares_at_the_fermi_level_percent": {"Ta 5d": 35, "Mo 4d": 33, "Nb 4d": 18, "the rest": 14}, "states_at_the_fermi_level_per_eV_per_atom_of_its_element": {"Ta 5d": 0.65, "Nb 4d": 1.34, "Mo 4d": 0.8}}, "ground_state": {"method": "r²SCAN", "program": "our DFT code", "energy_above_hull_meV_per_atom": 23, "magnetic_order": "none"}, "notes_on_the_results": {"notes": ["Within 1.5 eV of the Fermi level the density of states, per eV and atom and averaged over about 0.1 eV, is highest (1.68) at −0.70 eV. It stays above half of that from −2.23 to +0.08 eV, which reaches beyond those 1.5 eV. Within 1.5 eV of the Fermi level it is lowest (0.27) at +1.45 eV."]}, "run_times": {"this_property": ["Our DFT code, r²SCAN single point with density of states (8 atoms, 352 k-points, 2,100-point k-mesh for the density of states): 21 s on 16 vCPUs (AMD EPYC)."]}}